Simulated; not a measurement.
{"formula": "Ca2Ag5Al4", "space_group": "Fmmm", "property": "plasma frequency and Fermi velocity", "method": {"name": "r²SCAN", "program": "The DFT code and BoltzTraP2 26.3.1", "known_error": "In our tests on 28 metals, its plasma frequencies missed the measured ones by 13% in the median and were mostly too high, most of all in the magnets Fe and FeSn, at 1.7 and 2.6 times the measured."}, "notes": ["BoltzTraP2 interpolated the bands from 1066 irreducible k-points. The sums over the Fermi surface are at 300 K, without spin–orbit coupling. The plasma frequency is Drude's, unscreened. All electrons are taken to have one mean free path λ, which isn't calculated. Correlations that make electrons heavier are left out."], "structure": {"cell": {"a": 5.785, "b": 9.635, "c": 16.382}, "sites": [["Ca", "8i", 0, 0, 0.3562], ["Ag", "4a", 0, 0, 0], ["Ag", "8e", 0.25, 0.25, 0], ["Ag", "8f", 0.25, 0.25, 0.25], ["Al", "16m", 0, 0.1525, 0.13]], "relaxed_in": "r²SCAN", "starting_structure": "a calculated one from the Alexandria database"}, "values": {"plasma_frequency_eV": 4.15, "rms_fermi_velocity_1e5_m_per_s": 5.91, "resistivity_times_mean_free_path_1e-16_ohm_m2": 18.8, "lowest_plasma_frequency_eV": 3.94, "highest_plasma_frequency_eV": 4.52, "resistivity_times_mean_free_path_along_best_axis_1e-16_ohm_m2": 15.1, "resistivity_times_mean_free_path_along_worst_axis_1e-16_ohm_m2": 22.9}, "ground_state": {"method": "r²SCAN", "program": "dft", "energy_above_hull_meV_per_atom": 89, "magnetic_order": "none"}, "notes_on_the_results": {"notes": ["The plasma frequency is 4.52 eV along b, 3.96 along a and 3.94 along c, with a root mean square of 4.15. On their own k-mesh, these sums have 0.39 states per eV and atom at the Fermi level.", "The resistivity times λ is 15.1 × 10⁻¹⁶ Ω m² along b, 20.0 along a and 22.9 along c, with a harmonic mean of 18.8."]}, "run_times": {"this_property": ["r²SCAN single point with band energies, 7 runs (11 atoms, 192 k-points): from 10 s (bands at 320 k-points) to 53 s (bands at 1,066 k-points) on 16 vCPUs, summing to 2.7 min.", "BoltzTraP2, band interpolation and Boltzmann transport, 4 runs (11 atoms, 7 bands): from 8 s (72 irreducible k-points) to 13 s (1,066 irreducible k-points) on 4 vCPUs (AMD EPYC), summing to 42 s.", "Together these used 45 vCPU-minutes."]}}